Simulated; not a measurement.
{"material": "amorphous Zr₀.₈La₀.₂O₁.₉ on monolayer WSe₂", "family": "amorphous insulators on monolayer channels", "design": {"channel": "WSe2", "host": "Zr", "guest": "La", "share": 0.2, "nitrogen": 0}, "what": "one periodic stack of amorphous Zr₀.₈La₀.₂O₁.₉ and monolayer WSe₂, with two interfaces", "formula": "La8W12Zr32H8O80Se24", "method": "A stack is periodic, with one perfect trigonal prismatic sheet of 12 formula units between the two faces of a film of the insulator. The film was melted and quenched alone by the learned potential PET-MAD, with every mass set to 25 u, and four hydrogens on each face, which extra anions balance (two H₂O in an oxide). Restraints kept it within 21 Å, the anions apart, and each hydrogen on an anion near its face. That potential, with D3's dispersion, laid the sheet on the film and set the stack's height. Then r²SCAN+rVV10 relaxed its atoms for up to about eight steps at Γ, and r²SCAN at one other k-point lined up the sheet and the film's middle by the potentials at their atoms. The insulator's edges are medians over 6 cells of the glass alone, which PET-MAD quenched and r²SCAN relaxed. They are from PBE0 with 1/ε∞ of exact exchange, in one snapshot of PET-MAD's zero-point and 300 K vibrations. The sheet is cut from the 2H crystal, as r²SCAN+rVV10 relaxes that. Its edges are the free sheet's in HSE06, each moved as spin–orbit coupling moves r²SCAN's. The code is our DFT code, but for the crystal, the spin–orbit shifts and the glass's ε∞, which are VASP's.", "check_against_measurements": {"summary": "This method failed its check, against 20 barriers for holes by photoemission on MoS₂ and WS₂ of one or more layers. A change of insulator was 1.31 eV off (root mean square), where 0.5 was allowed and predicting no change gives 1.28. The values were 1.0 eV off, and the worst, one each of TiO₂ and ZnO, 2.5 eV. Three changes of channel on silica were 0.95 eV off, against 0.57. Six conduction edges by internal photoemission were from 0.4 eV too low to 1.4 eV too high. These figures are from before hydrogen was tethered to the anions in the melt. The channel's gap, which the barrier for electrons subtracts, is unchecked, as are the density, the permittivity and the bonds.", "properties": {}}, "caveats": ["The barriers rest on the dipoles of the film's faces, which the potential and the assumed amount of hydrogen set, and the standard errors leave that out. The potential feels no long-range field, and nothing keeps a film unpolarised. So a stack's barriers are for the film's middle, between faces whose own can differ by 2 eV. An insulator that is grown on a sheet may meet it quite differently, and its screening of the sheet's gap isn't included.", "A stack has a gap if r²SCAN gives it over 0.3 eV at its one k-point. The others are averaged in, and the mean is unsound if they are the majority.", "By our own rule, a cell is partly crystallised if its cations' strongest Bragg peak is over half a perfect crystal's. Glassy ones have 0.15 to 0.4 of it, and some lie between.", "The hybrid's gaps of these glasses can miss those of real films by about 2 eV either way. Silica's is 9.9 eV against a measured 8.9 (Afanas'ev and Stesmans, 2000).", "The quick quench leaves defects in some films, such as molecules of water, or silicon with under four anions."], "this_stack": {"electron_barrier_ev": 1.72, "hole_barrier_ev": 2.222, "r2scan_gap_at_one_k_point_ev": 2.279}, "mean_of_all_stacks": {"electron_barrier_ev": 1.833, "hole_barrier_ev": 2.112, "percent_with_a_gap": 100.0}, "partly_crystallised": false, "strongest_bragg_peak_of_the_cations": 0.298, "closest_pair_across_without_hydrogen": {"atoms": "Se–O", "angstrom": 2.95}, "hydrogens_on_no_anion": 0, "oxygens_with_two_or_more_hydrogens": 0, "quench_ps": 14.4, "structure_from_learned_potential": {"lattice_angstrom": [[11.424, 0.0, 0.0], [-5.712, 9.894, 0.0], [0.0, 0.0, 25.26]], "sites_fractional": [["W", 0.147, 0.6806, 0.0637], ["Se", 0.8116, 0.3454, 0.9985], ["Se", 0.8136, 0.3478, 0.13], ["W", 0.3123, 0.0131, 0.0652], ["Se", 0.9795, 0.6802, 0.9983], ["Se", 0.9794, 0.6798, 0.129], ["W", 0.1463, 0.1823, 0.0647], ["Se", 0.8131, 0.848, 0.9975], ["Se", 0.8127, 0.8469, 0.1299], ["W", 0.3129, 0.5137, 0.064], ["Se", 0.9798, 0.1805, 0.9982], ["Se", 0.9793, 0.1811, 0.1303], ["W", 0.4802, 0.8472, 0.0643], ["Se", 0.1466, 0.5138, 0.9979], ["Se", 0.1463, 0.5142, 0.1296], ["W", 0.4789, 0.3498, 0.0654], ["Se", 0.1476, 0.0152, 0.9998], ["Se", 0.1449, 0.0134, 0.1303], ["W", 0.6463, 0.6807, 0.0638], ["Se", 0.3133, 0.3476, 0.9983], ["Se", 0.3119, 0.3486, 0.131], ["W", 0.8133, 0.0142, 0.0643], ["Se", 0.4796, 0.6807, 0.9981], ["Se", 0.4799, 0.6804, 0.1299], ["W", 0.6467, 0.1804, 0.0649], ["Se", 0.3143, 0.8489, 0.9986], ["Se", 0.3126, 0.846, 0.1302], ["W", 0.8121, 0.5132, 0.0638], ["Se", 0.4783, 0.1824, 0.001], ["Se", 0.4787, 0.181, 0.1301], ["W", 0.9787, 0.847, 0.064], ["Se", 0.6453, 0.5133, 0.9984], ["Se", 0.6479, 0.5158, 0.1303], ["W", 0.9798, 0.347, 0.0639], ["Se", 0.6467, 0.0143, 0.9991], ["Se", 0.6465, 0.0137, 0.1304], ["O", 0.0103, 0.9345, 0.7793], ["O", 0.6691, 0.2108, 0.5748], ["O", 0.2073, 0.5568, 0.8373], ["La", 0.4655, 0.7259, 0.5581], ["O", 0.5577, 0.4005, 0.4454], ["O", 0.15, 0.9198, 0.5666], ["O", 0.0575, 0.4841, 0.4051], ["O", 0.5478, 0.1123, 0.905], ["Zr", 0.9868, 0.65, 0.304], ["Zr", 0.5776, 0.0568, 0.6565], ["O", 0.7988, 0.471, 0.8843], ["O", 0.9728, 0.6171, 0.5803], ["Zr", 0.5057, 0.9404, 0.7886], ["O", 0.9021, 0.4368, 0.2913], ["Zr", 0.5975, 0.7612, 0.695], ["O", 0.2554, 0.1892, 0.5698], ["O", 0.0398, 0.0308, 0.4764], ["Zr", 0.2915, 0.7695, 0.6851], ["O", 0.6782, 0.9727, 0.8261], ["O", 0.8049, 0.8479, 0.6714], ["Zr", 0.0022, 0.4049, 0.4781], ["O", 0.8958, 0.3939, 0.6511], ["Zr", 0.4694, 0.2125, 0.7491], ["O", 0.0746, 0.0373, 0.6744], ["O", 0.4408, 0.5641, 0.7075], ["O", 0.6038, 0.9022, 0.3855], ["Zr", 0.2182, 0.0545, 0.5043], ["O", 0.1585, 0.8758, 0.4611], ["Zr", 0.6215, 0.5425, 0.7994], ["O", 0.5824, 0.6608, 0.6242], ["O", 0.2791, 0.2064, 0.4319], ["O", 0.1809, 0.3637, 0.6411], ["O", 0.8068, 0.5781, 0.6639], ["O", 0.9061, 0.1823, 0.4479], ["O", 0.0718, 0.7981, 0.2529], ["O", 0.14, 0.6131, 0.4935], ["Zr", 0.1557, 0.3168, 0.5649], ["O", 0.6367, 0.1824, 0.4559], ["La", 0.4411, 0.4252, 0.6418], ["O", 0.2662, 0.1209, 0.7792], ["O", 0.8241, 0.5522, 0.7711], ["La", 0.9831, 0.5245, 0.8217], ["O", 0.1491, 0.6085, 0.318], ["La", 0.821, 0.8764, 0.8386], ["O", 0.3816, 0.8685, 0.5259], ["O", 0.4189, 0.0369, 0.6089], ["Zr", 0.1842, 0.9315, 0.8165], ["O", 0.1751, 0.3448, 0.7497], ["O", 0.4191, 0.6828, 0.4581], ["O", 0.3515, 0.478, 0.5551], ["O", 0.8374, 0.2159, 0.3469], ["O", 0.0351, 0.7399, 0.3747], ["O", 0.9875, 0.1287, 0.5692], ["O", 0.0604, 0.9034, 0.8795], ["Zr", 0.6504, 0.523, 0.3536], ["O", 0.6934, 0.7311, 0.7619], ["O", 0.1386, 0.3065, 0.3531], ["Zr", 0.0495, 0.3839, 0.6894], ["O", 0.4137, 0.9817, 0.7207], ["Zr", 0.5382, 0.0661, 0.5245], ["O", 0.0031, 0.3733, 0.5564], ["Zr", 0.7076, 0.0901, 0.4081], ["O", 0.6224, 0.2313, 0.6922], ["La", 0.807, 0.7059, 0.5901], ["O", 0.1505, 0.3341, 0.4786], ["Zr", 0.7714, 0.4239, 0.7081], ["Zr", 0.5026, 0.221, 0.4125], ["O", 0.7871, 0.6025, 0.2984], ["O", 0.0239, 0.999, 0.373], ["O", 0.7263, 0.044, 0.6221], ["Zr", 0.7133, 0.2726, 0.3119], ["Zr", 0.1572, 0.74, 0.5549], ["Zr", 0.8111, 0.1539, 0.7778], ["O", 0.3591, 0.9419, 0.8354], ["O", 0.5761, 0.4129, 0.7253], ["O", 0.5257, 0.5925, 0.3779], ["La", 0.3897, 0.4578, 0.4619], ["O", 0.1683, 0.8482, 0.6692], ["Zr", 0.6622, 0.2699, 0.8605], ["Zr", 0.6078, 0.7538, 0.426], ["O", 0.1723, 0.5754, 0.7178], ["Zr", 0.0954, 0.184, 0.4148], ["O", 0.8363, 0.2765, 0.8443], ["Zr", 0.3172, 0.5387, 0.7711], ["O", 0.9035, 0.3625, 0.7497], ["O", 0.6073, 0.1581, 0.7899], ["O", 0.1034, 0.7555, 0.7819], ["O", 0.4117, 0.1169, 0.4848], ["O", 0.3587, 0.2057, 0.6805], ["O", 0.8079, 0.8852, 0.4443], ["O", 0.6987, 0.379, 0.3727], ["O", 0.953, 0.1143, 0.8021], ["Zr", 0.7324, 0.5384, 0.4819], ["O", 0.4826, 0.833, 0.6524], ["O", 0.5644, 0.1203, 0.3603], ["Zr", 0.0952, 0.1339, 0.7474], ["O", 0.8966, 0.7226, 0.4991], ["La", 0.2299, 0.7271, 0.4168], ["O", 0.7314, 0.6541, 0.8592], ["O", 0.4682, 0.3189, 0.3412], ["Zr", 0.0431, 0.412, 0.3348], ["O", 0.6589, 0.9849, 0.4941], ["O", 0.8435, 0.4309, 0.4921], ["La", 0.9512, 0.7702, 0.7167], ["Zr", 0.2486, 0.041, 0.6341], ["Zr", 0.8305, 0.4078, 0.5762], ["O", 0.6624, 0.9999, 0.7257], ["O", 0.9426, 0.1699, 0.7021], ["O", 0.791, 0.8894, 0.5671], ["O", 0.7768, 0.6513, 0.4089], ["O", 0.628, 0.2171, 0.2431], ["O", 0.6933, 0.4776, 0.5602], ["O", 0.4421, 0.522, 0.8179], ["Zr", 0.8861, 0.0316, 0.6371], ["Zr", 0.9641, 0.827, 0.4309], ["O", 0.2491, 0.688, 0.6098], ["O", 0.6128, 0.6338, 0.4952], ["Zr", 0.8505, 0.0123, 0.5072], ["O", 0.4191, 0.7541, 0.7538], ["O", 0.546, 0.3323, 0.8214], ["H", 0.3795, 0.3057, 0.3344], ["H", 0.042, 0.9915, 0.3364], ["H", 0.565, 0.1917, 0.2143], ["H", 0.0625, 0.8044, 0.2153], ["H", 0.4657, 0.0398, 0.8886], ["H", 0.2416, 0.5454, 0.8706], ["H", 0.0831, 0.9123, 0.9167], ["H", 0.7741, 0.5432, 0.8832]]}, "structure_after_r2scan": {"lattice_angstrom": [[11.424, 0.0, 0.0], [-5.712, 9.894, 0.0], [0.0, 0.0, 25.26]], "sites_fractional": [["W", 0.0931, 0.6576, 0.0695], ["Se", 0.7584, 0.3221, 0.0032], ["Se", 0.7607, 0.3248, 0.1353], ["W", 0.2601, 0.9902, 0.0707], ["Se", 0.9266, 0.6578, 0.0031], ["Se", 0.9254, 0.6552, 0.1357], ["W", 0.093, 0.1587, 0.0704], ["Se", 0.7602, 0.8243, 0.0034], ["Se", 0.7588, 0.8228, 0.136], ["W", 0.2599, 0.4908, 0.0695], ["Se", 0.9263, 0.1566, 0.0036], ["Se", 0.9257, 0.1583, 0.1361], ["W", 0.427, 0.8238, 0.0698], ["Se", 0.0932, 0.4911, 0.0031], ["Se", 0.0927, 0.4905, 0.1355], ["W", 0.4259, 0.3241, 0.0702], ["Se", 0.0934, 0.9913, 0.0055], ["Se", 0.0923, 0.9903, 0.1362], ["W", 0.5932, 0.6568, 0.0693], ["Se", 0.2596, 0.3236, 0.0037], ["Se", 0.2599, 0.3252, 0.1363], ["W", 0.7597, 0.9903, 0.0701], ["Se", 0.4266, 0.6574, 0.0033], ["Se", 0.4269, 0.6569, 0.1356], ["W", 0.593, 0.1569, 0.0699], ["Se", 0.2605, 0.8249, 0.0036], ["Se", 0.2601, 0.8227, 0.1361], ["W", 0.7598, 0.4901, 0.0689], ["Se", 0.4251, 0.1569, 0.0046], ["Se", 0.4267, 0.1575, 0.1363], ["W", 0.9254, 0.8226, 0.0701], ["Se", 0.5921, 0.4893, 0.0031], ["Se", 0.5942, 0.4909, 0.1356], ["W", 0.9262, 0.324, 0.0692], ["Se", 0.5936, 0.9904, 0.0039], ["Se", 0.5931, 0.9904, 0.1362], ["O", 0.0311, 0.9462, 0.7785], ["O", 0.6828, 0.2197, 0.5745], ["O", 0.2255, 0.5648, 0.8353], ["La", 0.4939, 0.7356, 0.5548], ["O", 0.5715, 0.4089, 0.4413], ["O", 0.1659, 0.9223, 0.5639], ["O", 0.0629, 0.4816, 0.4019], ["O", 0.56, 0.1326, 0.909], ["Zr", 0.9935, 0.6511, 0.3007], ["Zr", 0.5975, 0.0662, 0.6548], ["O", 0.8151, 0.4787, 0.8848], ["O", 0.9914, 0.6229, 0.5773], ["Zr", 0.5234, 0.9491, 0.7869], ["O", 0.9124, 0.4376, 0.2868], ["Zr", 0.6171, 0.7686, 0.6929], ["O", 0.2684, 0.1918, 0.5675], ["O", 0.0517, 0.0354, 0.4741], ["Zr", 0.3118, 0.7784, 0.6825], ["O", 0.6958, 0.9826, 0.8249], ["O", 0.8248, 0.8567, 0.6694], ["Zr", 0.0106, 0.4058, 0.4754], ["O", 0.9146, 0.4005, 0.6493], ["Zr", 0.4881, 0.2214, 0.7472], ["O", 0.0945, 0.0465, 0.6727], ["O", 0.4607, 0.5725, 0.7055], ["O", 0.6231, 0.9088, 0.3835], ["Zr", 0.2296, 0.057, 0.5017], ["O", 0.172, 0.8829, 0.4558], ["Zr", 0.64, 0.5514, 0.7976], ["O", 0.6032, 0.6666, 0.6224], ["O", 0.2917, 0.2106, 0.4293], ["O", 0.1943, 0.3685, 0.6382], ["O", 0.8298, 0.5867, 0.6622], ["O", 0.9185, 0.188, 0.446], ["O", 0.081, 0.8096, 0.2548], ["O", 0.1526, 0.6147, 0.4906], ["Zr", 0.1714, 0.322, 0.5621], ["O", 0.6499, 0.1898, 0.455], ["La", 0.4594, 0.4326, 0.6392], ["O", 0.2862, 0.1303, 0.7773], ["O", 0.8425, 0.5602, 0.7699], ["La", 0.9998, 0.5314, 0.8219], ["O", 0.1568, 0.6133, 0.3169], ["La", 0.8391, 0.8862, 0.8371], ["O", 0.3964, 0.8744, 0.525], ["O", 0.4361, 0.0418, 0.6074], ["Zr", 0.203, 0.942, 0.8167], ["O", 0.1957, 0.3541, 0.7473], ["O", 0.4359, 0.6894, 0.4541], ["O", 0.3671, 0.4826, 0.5527], ["O", 0.8494, 0.2217, 0.345], ["O", 0.0343, 0.7348, 0.3727], ["O", 0.0036, 0.1318, 0.5669], ["O", 0.0796, 0.9171, 0.8796], ["Zr", 0.6576, 0.5239, 0.3519], ["O", 0.7142, 0.7401, 0.7596], ["O", 0.1491, 0.3095, 0.3509], ["Zr", 0.0685, 0.3923, 0.6881], ["O", 0.4341, 0.9899, 0.7189], ["Zr", 0.5513, 0.0738, 0.5242], ["O", 0.0142, 0.3743, 0.5538], ["Zr", 0.7197, 0.0959, 0.4069], ["O", 0.6424, 0.24, 0.691], ["La", 0.8299, 0.7153, 0.5884], ["O", 0.1639, 0.3392, 0.476], ["Zr", 0.791, 0.4323, 0.7069], ["Zr", 0.5144, 0.2253, 0.4117], ["O", 0.7931, 0.5983, 0.2959], ["O", 0.036, 0.0033, 0.3702], ["O", 0.7486, 0.0574, 0.6207], ["Zr", 0.7245, 0.2774, 0.3099], ["Zr", 0.1793, 0.7449, 0.5525], ["Zr", 0.8284, 0.1632, 0.7767], ["O", 0.379, 0.9533, 0.8343], ["O", 0.5955, 0.4218, 0.7233], ["O", 0.5312, 0.5931, 0.373], ["La", 0.401, 0.4651, 0.4589], ["O", 0.1872, 0.8564, 0.668], ["Zr", 0.6773, 0.2792, 0.8601], ["Zr", 0.6233, 0.7556, 0.4215], ["O", 0.1927, 0.5851, 0.7154], ["Zr", 0.1079, 0.1881, 0.4128], ["O", 0.8515, 0.2847, 0.8433], ["Zr", 0.3361, 0.5491, 0.7688], ["O", 0.9238, 0.3724, 0.7484], ["O", 0.6235, 0.1664, 0.7896], ["O", 0.1193, 0.7641, 0.7833], ["O", 0.4249, 0.1243, 0.4843], ["O", 0.3787, 0.2122, 0.6779], ["O", 0.8208, 0.8922, 0.443], ["O", 0.7124, 0.3837, 0.371], ["O", 0.972, 0.1256, 0.8007], ["Zr", 0.7436, 0.5441, 0.4805], ["O", 0.5046, 0.8421, 0.6499], ["O", 0.5774, 0.1252, 0.3596], ["Zr", 0.114, 0.1434, 0.746], ["O", 0.9102, 0.726, 0.4957], ["La", 0.2321, 0.7256, 0.412], ["O", 0.7485, 0.6636, 0.8574], ["O", 0.4804, 0.3186, 0.3385], ["Zr", 0.0532, 0.413, 0.3312], ["O", 0.6728, 0.9943, 0.4938], ["O", 0.8563, 0.4378, 0.4901], ["La", 0.97, 0.7788, 0.717], ["Zr", 0.2645, 0.0478, 0.6317], ["Zr", 0.8489, 0.4164, 0.5748], ["O", 0.6817, 0.0107, 0.7246], ["O", 0.9612, 0.1776, 0.7009], ["O", 0.7997, 0.8925, 0.5649], ["O", 0.78, 0.6614, 0.4065], ["O", 0.6239, 0.2033, 0.2434], ["O", 0.7097, 0.4874, 0.5584], ["O", 0.4613, 0.5327, 0.8156], ["Zr", 0.9061, 0.0413, 0.6359], ["Zr", 0.9739, 0.8328, 0.4282], ["O", 0.2675, 0.6931, 0.6082], ["O", 0.6245, 0.6403, 0.4931], ["Zr", 0.8625, 0.0184, 0.506], ["O", 0.4389, 0.7633, 0.7514], ["O", 0.565, 0.343, 0.8196], ["H", 0.392, 0.3073, 0.332], ["H", 0.0539, 0.9946, 0.3336], ["H", 0.5301, 0.1546, 0.2337], ["H", 0.0773, 0.8516, 0.2224], ["H", 0.4819, 0.0563, 0.8922], ["H", 0.2638, 0.5554, 0.8679], ["H", 0.0985, 0.923, 0.917], ["H", 0.7915, 0.5514, 0.8833]]}, "definitions": "The barrier for holes is the channel's valence edge less the insulator's, and that for electrons is the insulator's conduction edge less the channel's. By our own rule, the glass's valence edge passes over one filled level for every 20 anions, which in oxides usually puts it 0.2 to 0.7 eV under the highest, and with nitrogen can put it further. Its conduction edge passes over up to as many empty levels that are spread over fewer than ten atoms.", "run_times": ["r²SCAN and HSE06 on the channel in our DFT code, 2 runs (3 to 12 atoms): 24 to 45 s each on 16 vCPUs (AMD EPYC, Intel Xeon).", "melt, quench and vibrations of the glass with PET-MAD, 6 runs (87 atoms): 1,608 to 2,473 s each on 4 vCPUs (AMD EPYC).", "r²SCAN relaxation of the glass in our DFT code, 6 runs (87 atoms): 138 to 310 s each on 16 vCPUs (AMD EPYC, Intel Xeon).", "levels of the glass in our DFT code, once with HSE06 and twice with dielectric-dependent PBE0, 6 runs (87 atoms): 218 to 367 s each on 16 vCPUs (AMD EPYC, Intel Xeon).", "melt and quench of the film with PET-MAD, 16 runs (128 atoms): 1,091 to 3,009 s each on 4 vCPUs (AMD EPYC, Intel Xeon).", "relaxation of the sheet on the film with PET-MAD and D3, 16 runs (164 atoms): 235 to 775 s each on 4 vCPUs (AMD EPYC, Intel Xeon).", "r²SCAN+rVV10 relaxation of the stack in our DFT code, 16 runs (164 atoms): 88 to 210 s each on 16 vCPUs (AMD EPYC, Intel Xeon)."]}